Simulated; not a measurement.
{"formula": "Ti2TaNi9", "space_group": "P4/mmm", "property": "orbital make-up of the electronic states", "method": {"name": "r²SCAN, with Löwdin's projections of the states", "program": "our DFT code", "known_error": "In our tests on 61 crystals, our DFT code and VASP agreed within 0.05 eV on a centre and 1 point on a share nine times in ten, but another choice of orbitals often changes a share by 10 to 60% of itself, and typically moves a centre by 0.1 eV, or by 0.3 for an early metal's d and 0.7 for a metal's p."}, "notes": ["Our DFT code projects the states on free atoms' orbitals, made orthogonal by Löwdin's method, and our own script averages over energy, so counts and shares are approximate.", "A shell's centre is the mean energy of the middle 80% of its filled states, over all its element's atoms, and its marks are the means around their 10% and 90% points. Its count includes its share of the bonds, so a formally empty shell has one too.", "Energies are from the Fermi level, and states are counted down to −12 eV, or −17 for Ti 3d and Ta 5d. A shell may have gaps between its marks, so its centre is a mean and needn't be a level. Weight in a distant band can pull a mark far out, and the centre too.", "Densities of states are of both spins, and are converged to about 5%, except beside narrow peaks and in dips. Those at the Fermi level are averaged over about 0.1 eV, so beside a steep edge they take in its tail.", "The rest of the states lies in shells that aren't named, such as most elements' outer s, or in no orbital, as between the atoms. Most metals' empty p shells aren't projected on, so their neighbours' counts and shares take in part of that weight.", "These states are calculated without spin–orbit coupling, which would split Ta 5d."], "values": {"filled_shells": {"Ti 3d": {"electrons_per_atom": 2.9, "centre_eV": -3.47, "lower_mark_eV": -5.4, "upper_mark_eV": -1.3}, "Ta 5d": {"electrons_per_atom": 4.1, "centre_eV": -4.27, "lower_mark_eV": -6.1, "upper_mark_eV": -1.6}, "Ni 3d": {"electrons_per_atom": 8.8, "centre_eV": -2.96, "lower_mark_eV": -4.6, "upper_mark_eV": -1.6}}, "states_at_the_fermi_level_per_eV_per_atom": 0.84, "mean_states_per_eV_per_atom_in_ranges_from_the_fermi_level": {"−1.5 to 0 eV": 0.45, "−0.3 to 0 eV": 0.32, "0 to 0.3 eV": 2.19, "0 to 1.5 eV": 1.22}, "shares_at_the_fermi_level_percent": {"Ni 3d": 37, "Ti 3d": 26, "Ta 5d": 18, "the rest": 19}, "states_at_the_fermi_level_per_eV_per_atom_of_its_element": {"Ti 3d": 1.3, "Ta 5d": 1.84, "Ni 3d": 0.42}}, "structure": {"cell": {"a": 3.599, "c": 10.794}, "sites": [["Ti", "2g", 0, 0, 0.3373], ["Ta", "1a", 0, 0, 0], ["Ni", "1c", 0.5, 0.5, 0], ["Ni", "2e", 0, 0.5, 0.5], ["Ni", "2h", 0.5, 0.5, 0.3341], ["Ni", "4i", 0, 0.5, 0.1692]], "relaxed_in": "r²SCAN", "starting_structure": "a calculated one from the Alexandria database"}, "ground_state": {"method": "r²SCAN", "program": "our DFT code", "energy_above_hull_meV_per_atom": 69, "magnetic_order": "none"}, "notes_on_the_results": {"notes": ["Within 1.5 eV of the Fermi level the density of states, per eV and atom and averaged over about 0.1 eV, is highest (2.58) at +0.25 eV. It stays above half of that from +0.03 to +0.68 eV. Within 1.5 eV of the Fermi level it is lowest (0.037) at −0.60 eV."]}, "run_times": {"this_property": ["Our DFT code, r²SCAN single point with density of states (12 atoms, 400 k-points, 1,944-point k-mesh for the density of states): 37 s on 16 vCPUs (Intel Xeon)."]}}